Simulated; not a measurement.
{"series": "The Σ17 (530)[001] symmetric tilt boundary in rock salt crystals", "what_changes": "the crystal", "about": "These values are gathered from the members' own records, and the series may have further members that aren't given here. A pair of members is compared in the methods that have both. The methods disagree on it if two put it in opposite orders, each by more than any stated margin, and it's otherwise too close to tell if one is within that margin. Signs are counted likewise. A percentage is null where the mean size is within the margin. Agreement between methods doesn't show that they're right.", "quantities": [{"quantity": "the boundary's energy, in J/m²", "methods_and_checks": [{"for": ["MgO"], "about": "DFT at 0 K in the DFT code, on the lowest form that a search with potentials found, but for any that was set aside. r²SCAN relaxed it, and HSE06 and PBEsol are single points, scaled to their own bulk volumes. The boundary has the crystal's own composition. The parted faces keep the boundary's repeat, with no larger reconstruction, and may keep part of the boundary. A larger repeat or a further search may find a weaker cut. Too few measurements could be compared to pass or fail our energies of oxides' boundaries. The mean error of r²SCAN was 0.83 J/m² for 2 loosely measured polycrystals, MgO and Al₂O₃ (45% of their size). Two or three ordered boundaries stood for each."}, {"for": ["TiN"], "about": "DFT at 0 K in the DFT code, on the lowest form that a search with potentials found, but for any that was set aside. r²SCAN relaxed it, and PBEsol and RPBE are single points, scaled to their own bulk volumes. The boundary has the crystal's own composition. The parted faces keep the boundary's repeat, with no larger reconstruction, and may keep part of the boundary. A larger repeat or a further search may find a weaker cut. Our energies of conducting compounds' boundaries have no lab check, as we found no usable measurement."}], "members": [{"member": "MgO", "note": "Few or none of the search's random starts led straight to this form, so a lower one may well exist.", "r²SCAN": 1.91, "HSE06": 1.766, "PBEsol": 1.812}, {"member": "TiN", "r²SCAN": 2.169, "PBEsol": 2.239, "RPBE": 1.817}], "agreement": {"margin": 0.02, "all methods": {"on_each_member's_sign": {"agree": 2, "disagree": 0}, "on_each_pair's_order": {"agree": 1, "disagree": 0}}, "PBEsol against r²SCAN": {"on_each_member's_sign": {"agree": 2, "disagree": 0}, "on_each_pair's_order": {"agree": 1, "disagree": 0}, "mean_difference": -0.014, "mean_absolute_difference_as_percent_of_the_mean_size": 4.1, "mean_absolute_difference_in_changes_between_members_as_percent_of_their_mean_size": 64.9}}}, {"quantity": "the work of separation, in J/m²", "methods_and_checks": [{"for": ["MgO"], "about": "DFT at 0 K in the DFT code, on the lowest form that a search with potentials found, but for any that was set aside. r²SCAN relaxed it, and HSE06 and PBEsol are single points, scaled to their own bulk volumes. The boundary has the crystal's own composition. The parted faces keep the boundary's repeat, with no larger reconstruction, and may keep part of the boundary. A larger repeat or a further search may find a weaker cut. Too few measurements could be compared to pass or fail our energies of oxides' boundaries. The mean error of r²SCAN was 0.83 J/m² for 2 loosely measured polycrystals, MgO and Al₂O₃ (45% of their size). Two or three ordered boundaries stood for each."}, {"for": ["TiN"], "about": "DFT at 0 K in the DFT code, on the lowest form that a search with potentials found, but for any that was set aside. r²SCAN relaxed it, and PBEsol and RPBE are single points, scaled to their own bulk volumes. The boundary has the crystal's own composition. The parted faces keep the boundary's repeat, with no larger reconstruction, and may keep part of the boundary. A larger repeat or a further search may find a weaker cut. Our energies of conducting compounds' boundaries have no lab check, as we found no usable measurement."}], "members": [{"member": "MgO", "note": "Few or none of the search's random starts led straight to this form, so a lower one may well exist.", "r²SCAN": 1.26, "HSE06": 1.13, "PBEsol": 1.15}, {"member": "TiN", "r²SCAN": 2.22, "PBEsol": 2.25, "RPBE": 1.43}], "agreement": {"margin": 0.04, "all methods": {"on_each_member's_sign": {"agree": 2, "disagree": 0}, "on_each_pair's_order": {"agree": 1, "disagree": 0}}, "PBEsol against r²SCAN": {"on_each_member's_sign": {"agree": 2, "disagree": 0}, "on_each_pair's_order": {"agree": 1, "disagree": 0}, "mean_difference": -0.04, "mean_absolute_difference_as_percent_of_the_mean_size": 4.0, "mean_absolute_difference_in_changes_between_members_as_percent_of_their_mean_size": 14.6}}}, {"quantity": "the excess volume, in Å³/Å²", "methods_and_checks": [{"for": ["MgO"], "about": "DFT at 0 K in the DFT code, on the lowest form that a search with potentials found, but for any that was set aside. r²SCAN relaxed it, and HSE06 and PBEsol are single points, scaled to their own bulk volumes. The boundary has the crystal's own composition. The parted faces keep the boundary's repeat, with no larger reconstruction, and may keep part of the boundary. A larger repeat or a further search may find a weaker cut. Too few measurements could be compared to pass or fail our energies of oxides' boundaries. The mean error of r²SCAN was 0.83 J/m² for 2 loosely measured polycrystals, MgO and Al₂O₃ (45% of their size). Two or three ordered boundaries stood for each."}, {"for": ["TiN"], "about": "DFT at 0 K in the DFT code, on the lowest form that a search with potentials found, but for any that was set aside. r²SCAN relaxed it, and PBEsol and RPBE are single points, scaled to their own bulk volumes. The boundary has the crystal's own composition. The parted faces keep the boundary's repeat, with no larger reconstruction, and may keep part of the boundary. A larger repeat or a further search may find a weaker cut. Our energies of conducting compounds' boundaries have no lab check, as we found no usable measurement."}], "members": [{"member": "MgO", "note": "Few or none of the search's random starts led straight to this form, so a lower one may well exist.", "r²SCAN": 1.47}, {"member": "TiN", "r²SCAN": 0.52}]}]}